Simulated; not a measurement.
{"reaction": "[Pt(C₂H₃O₂)(H₂O)₃]⁺ + C₂H₃O₂⁻ ⇌ [Pt(C₂H₃O₂)₂(H₂O)₂] + H₂O", "what": "Binding of C₂H₃O₂⁻, to give Pt(II) with 2 × acetate, at a net charge of 0", "ligand": {"name": "acetate", "as_a_neutral_molecule": "C₂H₄O₂", "SMILES_without_its_movable_protons,_and_with_its_donors_numbered": "[O-:1]C(C)=[O:2]"}, "about": "An equilibrium in water at 25 °C and infinite dilution, of the sort that decides what wet etches, cleans and polishes dissolve and keep in solution. A complex here has one central atom, and is given in its lowest form found, with whatever number of bound waters that has. Ions and ligands are crossed to fill series, so many of these species would really precipitate, polymerise or react further, or form too slowly to be seen, and none of that is considered.", "series": ["Binding of C₂H₃O₂⁻, to give M(II) with 2 × acetate, at a net charge of 0", "Binding of L, with a charge of −1, to give Pt(II) with 2 × L, at a net charge of 0", "Binding of C₂H₃O₂⁻, to give Pt(II) with n × acetate, at a net charge of +2 − n"], "method": {"solvent": "There are two models of the water, both inside a continuum. The fuller one gives each solute 12 explicit outer waters, beyond any that are bound to its centre. The other has no outer waters. The continuum has no hydrogen bonds, and hydrates small or highly charged ions too weakly, so without outer waters a reaction that neutralises charge is often too favourable by many powers of ten.", "structures": "The learned potential OrbMol-v2, with a cheap continuum and corrections from DFT, searched the number of bound waters, the donors, the protons' places, the shape and the conformation. The lowest forms were then relaxed in B3LYP-D4 by PySCF, in C-PCM water with SMD's radii, with def2-SVP on H to F, def2-TZVP on heavier atoms (less the main groups' f functions), and diffuse functions on N, chalcogens and halogens. They were ranked by their free energy in ωB97M-V, the main method, less 8 kJ/mol for each bound water, which is our estimate of its gain from outer waters. The lowest was given outer waters, as were any close second and any likely form with one or two more bound waters, which may last only among outer ones. The lowest of those was then taken, by that method and the potential's vibrations, or by DFT's own where those were in doubt. It's used in every method. The model with no outer waters uses the form from which that cluster was begun, which needn't be its own lowest. Except under its clusters, a species is described below as it is with no outer waters.", "outer_waters": "The learned potential searched about 250 arrangements of the outer waters on that form, and B3LYP-D4 relaxed the whole of the likeliest cluster in which the solute keeps its protons and ligands. Its vibrations are from one-sided differences of DFT's forces, less the potential's estimate of their anharmonic error. A solute X has the chemical potential of X(H₂O)₁₂, less that of (H₂O)₁₂ at a twelfth of the liquid's concentration. One minimum so stands for the liquid's many arrangements. Bound waters may come off as it relaxes, which leaves more than 12 outer ones, and those further ones are subtracted at water's own chemical potential. The solute's conformation isn't searched again among the waters, so it may keep an inner hydrogen bond that they would really open. A free ligand, or an ion with only water's ligands, usually has the mean of two or three independent searches. Any CCSD(T) value with outer waters is ωB97M-V's, plus what CCSD(T) changes in the reaction without them, in which each proton is for this counted as H₃O⁺ less H₂O. There is none if a species has another form among the waters.", "free_energies": "All methods share the terms for nuclear motion: a rigid rotor with B3LYP-D4's unscaled harmonic vibrations, from differences of its forces, with Grimme's free-rotor entropy for modes under about 100 cm⁻¹. Small imaginary wavenumbers, which waters' nearly free turns often give, count as real. The terms include the spin's multiplicity and the symmetry number, which for a complex and its clusters is that of its donors on the nearest ideal polyhedron, halved if it's chiral and its ligand isn't. A linear complex has the whole molecule's, if that is larger. Other forms, conformers and orbital degeneracy aren't counted. Solutes are at 1 mol/L, and water is the pure liquid.", "energies": "Final energies are single points by PySCF, in the def2-TZVPD basis with density fitting, in SMD's continuum of water at 25 °C, with SMD18's radii for Br and I and at least 2 Å for each metal. Elements past Kr have def2's scalar-relativistic core potentials, and there is no other relativity, no spin–orbit coupling and no counterpoise correction. The second continuum is C-PCM, with 1.2 times the van der Waals radii (1.32 Å for H, and at least 2.4 Å for metals) and no surface tensions. The values in a vacuum are on the same structures. There most ions with two or more negative charges don't bind their last electrons, which only the basis holds in. CCSD(T) is a composite estimate of its basis limit in a vacuum, with ωB97M-V's solvation energy added: Hartree–Fock in quadruple zeta, MP2's correlation extrapolated from triple and quadruple zeta (both by PySCF), and Psi4's DLPNO-CCSD(T) less its local MP2 in triple zeta, with its normal cut-offs, but for a tight one on pairs and looser ones on triples. The bases are jun-cc-pV(n+d)Z for H, B to F and Al to Cl, cc-pwCVnZ for the d block, and aug-cc-pwCVnZ less its highest diffuse shell for the heavier p block, with core potentials from Cu on. The d block's outer cores and the heavier p block's d shells are correlated, and other cores are frozen. On 14 small reactions of ours, the local approximation was 0.014 eV (0.6% of their mean size) from canonical CCSD(T) on average, and at most 0.04 eV (3%), and bound every complex a little too weakly.", "water": "With outer waters, a water molecule's chemical potential is the step from (H₂O)₁₂ to (H₂O)₁₃, by the means of about 16 searches of each. Without them, it's that of one molecule in the continuum, at 55.34 mol/L.", "properties": "Charges, spins and Wiberg's bond orders are of ωB97M-V's orbitals in SMD, in intrinsic atomic orbitals that are built on the free atoms' Hartree–Fock orbitals. The frontier levels are that calculation's too, where the lowest empty one is often a diffuse state, and the dipole is about the centre of mass.", "tests": "Of 464 species that were searched again with twice the starts, 13 came out over 14 kJ/mol lower with outer waters, which is 2.5 powers of ten in a constant, and 13 as much higher. The largest fall was 25 kJ/mol. Of 925 searches of outer waters on ions that had several, 1 ended over 25 kJ/mol above their middle one, or the lower of two. Such a stray is left out, but wouldn't be noticed in a complex with a ligand, which nearly always has only one. In 189 reactions with no outer waters, ωB97M-V/def2-QZVPPD was 2.9 kJ/mol from the main method on average (4.2% of their free energies' mean size). In 189 reactions with no outer waters, ωB97M-V by Psi4 was 0.9 kJ/mol from the main method on average (1.3% of their free energies' mean size).", "runs": "The runs below include those on rival forms, whose warnings needn't apply to the forms that are used."}, "results": [{"model": "with 12 outer waters", "equation": "[Pt(C₂H₃O₂)(H₂O)₃]⁺ + C₂H₃O₂⁻ ⇌ [Pt(C₂H₃O₂)₂(H₂O)₂] + H₂O", "known_error": "Against 553 binding constants that were measured, or follow from measured constants, ωB97M-V's values with 12 outer waters were 2.5 powers of ten off on average (50% of their mean size), with a mean error of +1.8. The other methods' average misses were: PBE0-D3(BJ) 3.3, r²SCAN-D4 2.9, CCSD(T) 2.5 (on 131). Between like-charged cases that differ only in the ion or the ligand, the 2741 changes were off by 67% of their measured mean size, and 92% of the 1754 of a power of ten or more had the right sign. Within one oxidation state, the 2708 changes were off by 67% of their measured mean size, and 92% of the 1736 of a power of ten or more had the right sign. The check of ωB97M-V, whose marks were 2 powers of ten, 50% and 85%, was missed. For the 270 with a ligand that we class, like this one, as binding by one donor, the mean error was +0.3, with a standard deviation of 1.9. For the 47 with this case's charges, the mean error was +0.0, with a standard deviation of 2.1. For the 17 with this ligand, the mean error was +0.6, with a standard deviation of 1.3. Too few have this ion to give an error for those.", "scatter": "Independent searches of one solute's outer waters scatter by about 6 kJ/mol, which here is a standard deviation of about 1.5 in the value.", "log₁₀ K of binding": {"ωB97M-V": 2.8, "PBE0-D3(BJ)": 3.3, "r²SCAN-D4": 3.0, "CCSD(T)": 3.5}, "agreement": "The 4 methods agree in sign, and span 0.7, or 25% of ωB97M-V's value. They share the structures and the model of the water, whose errors aren't in that spread."}, {"model": "with no outer waters", "equation": "[Pt(C₂H₃O₂)(H₂O)₃]⁺ + C₂H₃O₂⁻ ⇌ [Pt(C₂H₃O₂)₂(H₂O)₂] + H₂O", "known_error": "Against 553 binding constants that were measured, or follow from measured constants, ωB97M-V's values with no outer waters were 9.3 powers of ten off on average (185% of their mean size), with a mean error of +9.3. The other methods' average misses were: PBE0-D3(BJ) 10.0, r²SCAN-D4 10.1, LC-ωPBE-D3(BJ) 10.4, CCSD(T) 9.1 (on 188). Between like-charged cases that differ only in the ion or the ligand, the 2741 changes were off by 121% of their measured mean size, and 93% of the 1754 of a power of ten or more had the right sign. Within one oxidation state, the 2708 changes were off by 120% of their measured mean size, and 93% of the 1736 of a power of ten or more had the right sign. The check of ωB97M-V, whose marks were 2 powers of ten, 50% and 85%, was missed. For the 270 with a ligand that we class, like this one, as binding by one donor, the mean error was +6.9, with a standard deviation of 5.1. For the 47 with this case's charges, the mean error was +7.4, with a standard deviation of 4.2. For the 17 with this ligand, the mean error was +5.8, with a standard deviation of 2.4. Too few have this ion to give an error for those.", "log₁₀ K of binding": {"ωB97M-V": 11.7, "PBE0-D3(BJ)": 12.8, "r²SCAN-D4": 13.9, "LC-ωPBE-D3(BJ)": 11.8, "CCSD(T)": 12.4}, "agreement": "The 5 methods agree in sign, and span 2.2, or 19% of ωB97M-V's value. They share the structures and the model of the water, whose errors aren't in that spread.", "in_another_continuum": {"ωB97M-V in C-PCM": 17.7}}], "free_energy's_parts_kJ_per_mol": {"ωB97M-V energy in a vacuum": -613.0, "ωB97M-V SMD solvation": 523.5, "B3LYP-D4 nuclear motion, with spin and symmetry": 22.8, "total with no outer waters": -66.7, "ωB97M-V change to the model with outer waters": 50.9, "total with 12 outer waters": -15.7}, "species": [{"species": "[Pt(C₂H₃O₂)(H₂O)₃]⁺", "spin": "singlet", "spins_tried": ["singlet"], "coordination_number": 4, "shape": "square planar", "opposite_each_other": ["H₂O and H₂O", "H₂O and carboxyl O of C₂H₃O₂"], "bonds_to_the_centre": [{"donor": "carboxyl O of C₂H₃O₂", "B3LYP-D4_lengths_Å": [2.003], "ωB97M-V_bond_orders": [0.46]}, {"donor": "H₂O", "B3LYP-D4_lengths_Å": [2.032, 2.058, 2.07], "ωB97M-V_bond_orders": [0.41, 0.35, 0.32]}], "ωB97M-V_charges_e": {"Pt": 0.93, "C₂H₃O₂": -0.52, "H₂O, on average": 0.2}, "most_positive_proton": {"on": "O", "ωB97M-V_charge_e": 0.456, "B3LYP-D4_bond_length_Å": 0.975}, "ωB97M-V_levels_eV": {"highest filled": -9.941, "lowest empty": 0.452}, "ωB97M-V_dipole_D": 10.15, "ωB97M-V_SMD_solvation_energy_kJ_per_mol": -319.8, "CCSD_T1_diagnostic": 0.0163, "B3LYP-D4_zero_point_energy_kJ_per_mol": 335.8, "symmetry_number": 2, "searched": {"relaxations by the learned potential": 352, "constitutions ranked by DFT": 17, "forms that DFT began to relax": 6}, "its_clusters_with_outer_waters": [{"hydrogen_bonds_given_to_the_outer_waters": 5, "hydrogen_bonds_taken_from_them": 3, "ωB97M-V_charge_on_them_e": 0.42, "B3LYP-D4_bonds_to_the_centre_Å": {"carboxyl O of C₂H₃O₂": [2.029], "H₂O": [2.034, 2.047, 2.051]}, "ωB97M-V_chemical_potential_less_that_with_no_outer_waters_kJ_per_mol": -27.7}]}, {"species": "C₂H₃O₂⁻", "spin": "singlet", "ωB97M-V_most_negative_donor's_charge_e": -0.8, "ωB97M-V_levels_eV": {"highest filled": -9.431, "lowest empty": 1.207}, "ωB97M-V_dipole_D": 5.56, "ωB97M-V_SMD_solvation_energy_kJ_per_mol": -301.2, "CCSD_T1_diagnostic": 0.0168, "B3LYP-D4_zero_point_energy_kJ_per_mol": 126.5, "symmetry_number": 1, "searched": {"relaxations by the learned potential": 132, "constitutions ranked by DFT": 1, "forms that DFT began to relax": 1}, "its_clusters_with_outer_waters": [{"hydrogen_bonds_given_to_the_outer_waters": 0, "hydrogen_bonds_taken_from_them": 5, "ωB97M-V_charge_on_them_e": -0.38, "ωB97M-V_chemical_potential_less_that_with_no_outer_waters_kJ_per_mol": -10.3}, {"hydrogen_bonds_given_to_the_outer_waters": 0, "hydrogen_bonds_taken_from_them": 6, "ωB97M-V_charge_on_them_e": -0.39, "ωB97M-V_chemical_potential_less_that_with_no_outer_waters_kJ_per_mol": -15.6}, {"hydrogen_bonds_given_to_the_outer_waters": 0, "hydrogen_bonds_taken_from_them": 5, "ωB97M-V_charge_on_them_e": -0.39, "ωB97M-V_chemical_potential_less_that_with_no_outer_waters_kJ_per_mol": -14.6}]}, {"species": "[Pt(C₂H₃O₂)₂(H₂O)₂]", "spin": "singlet", "spins_tried": ["singlet"], "coordination_number": 4, "shape": "square planar", "opposite_each_other": ["H₂O and carboxyl O of C₂H₃O₂", "H₂O and carboxyl O of C₂H₃O₂"], "bonds_to_the_centre": [{"donor": "carboxyl O of C₂H₃O₂", "B3LYP-D4_lengths_Å": [2.021, 2.021], "ωB97M-V_bond_orders": [0.42, 0.42]}, {"donor": "H₂O", "B3LYP-D4_lengths_Å": [2.059, 2.06], "ωB97M-V_bond_orders": [0.36, 0.36]}], "ωB97M-V_charges_e": {"Pt": 0.89, "C₂H₃O₂, on average": -0.55, "H₂O, on average": 0.11}, "most_positive_proton": {"on": "O", "ωB97M-V_charge_e": 0.437, "B3LYP-D4_bond_length_Å": 0.973}, "ωB97M-V_levels_eV": {"highest filled": -9.611, "lowest empty": 0.746}, "ωB97M-V_dipole_D": 2.22, "ωB97M-V_SMD_solvation_energy_kJ_per_mol": -66.7, "CCSD_T1_diagnostic": 0.0169, "B3LYP-D4_zero_point_energy_kJ_per_mol": 402.9, "symmetry_number": 2, "searched": {"relaxations by the learned potential": 220, "constitutions ranked by DFT": 12, "forms that DFT began to relax": 5}, "B3LYP-D4_harmonic_wavenumbers_cm⁻¹": "14 41 54 64 89 98 100 184 206 229 233 262 298 313 338 462 470 488 505 566 568 617 620 703 720 822 826 951 960 1027 1028 1042 1043 1137 1141 1346 1348 1382 1386 1418 1420 1446 1450 1544 1548 1614 1617 2712 2717 3046 3046 3133 3133 3172 3172 3745 3747", "B3LYP-D4_atoms_Å": "Pt 0.000 0.000 0.000; O 0.517 -1.205 1.538; C -0.248 -1.568 2.512; C 0.371 -2.523 3.497; O -1.436 -1.198 2.650; H -0.021 -2.332 4.505; H 1.466 -2.457 3.488; H 0.080 -3.547 3.207; O 1.913 -0.321 -0.565; C 2.483 0.147 -1.624; C 3.937 -0.211 -1.788; O 1.912 0.873 -2.469; H 4.540 0.654 -1.466; H 4.211 -1.079 -1.176; H 4.158 -0.400 -2.848; O -0.444 1.182 -1.626; O -1.921 0.300 0.679; H -2.570 -0.080 0.061; H -0.636 2.095 -1.348; H -1.927 -0.286 1.520; H 0.458 1.196 -2.112", "its_clusters_with_outer_waters": [{"hydrogen_bonds_given_to_the_outer_waters": 2, "hydrogen_bonds_taken_from_them": 4, "ωB97M-V_charge_on_them_e": 0.04, "B3LYP-D4_bonds_to_the_centre_Å": {"carboxyl O of C₂H₃O₂": [2.026, 2.028], "H₂O": [2.045, 2.047]}, "ωB97M-V_chemical_potential_less_that_with_no_outer_waters_kJ_per_mol": 0.7}], "the_first_cluster's_B3LYP-D4_atoms_Å": "Pt 0.000 0.000 0.000; O 0.753 -1.058 1.555; C 0.288 -1.123 2.753; C 1.026 -2.032 3.699; O -0.719 -0.488 3.149; H 1.310 -1.464 4.598; H 1.917 -2.469 3.233; H 0.344 -2.836 4.019; O 1.438 -0.993 -1.028; C 1.858 -0.730 -2.214; C 3.018 -1.554 -2.706; O 1.367 0.160 -2.953; H 3.866 -0.877 -2.902; H 3.316 -2.318 -1.978; H 2.746 -2.025 -3.662; O -0.699 0.963 -1.666; O -1.373 0.981 1.154; H -2.339 0.969 0.800; H -0.815 1.968 -1.560; H -1.327 0.487 2.030; H 0.039 0.798 -2.332; O 1.336 4.564 -2.065; H 1.408 5.318 -2.671; H 1.897 3.845 -2.458; O -3.783 1.028 0.277; H -4.094 1.968 0.269; H -3.725 0.792 -0.681; O 2.842 2.536 -3.067; H 3.145 2.683 -3.976; H 2.337 1.695 -3.100; O -1.096 3.518 -1.465; H -1.158 3.671 -0.491; H -0.254 3.959 -1.745; O -3.402 0.626 -2.441; H -3.550 1.575 -2.649; H -2.435 0.577 -2.296; O -0.979 3.712 1.291; H -0.935 2.736 1.369; H -0.069 4.085 1.207; O -4.670 3.624 -0.037; H -4.130 4.310 0.414; H -4.380 3.658 -0.976; O -2.966 5.495 1.229; H -2.278 4.796 1.376; H -3.293 5.729 2.112; O 1.206 5.256 0.674; H 0.552 5.991 0.617; H 1.357 5.002 -0.262; O -3.565 3.429 -2.594; H -2.635 3.582 -2.294; H -3.709 4.023 -3.345; O -1.590 -0.791 5.757; H -2.343 -0.190 5.853; H -1.292 -0.672 4.826; O -0.824 7.195 0.530; H -0.950 7.518 -0.375; H -1.641 6.683 0.731"}], "run_times": ["a search by a learned potential (OrbMol-v2, with a cheap continuum), with single points and forces by B3LYP-D4 in C-PCM water in PySCF, 2 runs (20 atoms): 219 to 291 s each on 8 vCPUs (AMD EPYC).", "relaxation of the likeliest forms by B3LYP-D4 in C-PCM water, in PySCF, 2 runs (17 to 24 atoms): 375 to 488 s each on 8 vCPUs (AMD EPYC, Intel Xeon).", "a search by a learned potential (OrbMol-v2, with a cheap continuum), with single points by B3LYP-D4 in C-PCM water in PySCF, 2 runs (3 to 7 atoms): 18 to 34 s each on 8 vCPUs (AMD EPYC, Intel Xeon).", "relaxation of the likeliest forms by B3LYP-D4 in C-PCM water, in PySCF, 2 runs (3 to 7 atoms): 17 to 29 s each on 4 vCPUs (AMD EPYC).", "vibrations by B3LYP-D4 in C-PCM water, in PySCF, 2 runs (3 to 7 atoms): 5 to 31 s each on 4 vCPUs (AMD EPYC).", "def2-TZVPD single points in PySCF, in four functionals in SMD water, and in ωB97M-V also in C-PCM and a vacuum, 7 runs (3 to 21 atoms): 11 to 754 s each on 4 vCPUs (AMD EPYC, Intel Xeon).", "vibrations by B3LYP-D4 in C-PCM water, in PySCF, 2 runs (17 to 21 atoms): 182 to 615 s each on 16 vCPUs (AMD EPYC).", "a search of outer waters by a learned potential (OrbMol-v2, with a cheap continuum), 5 runs (43 to 57 atoms): 573 to 858 s each on 32 vCPUs (AMD EPYC, Intel Xeon).", "relaxation with outer waters by B3LYP-D4 in C-PCM water, in PySCF, 5 runs (43 to 57 atoms): 378 to 1,134 s each on 16 vCPUs (AMD EPYC).", "vibrations with outer waters by B3LYP-D4 in C-PCM water, in PySCF, 8 runs (43 to 57 atoms): 1,061 to 6,494 s each on 32 vCPUs (AMD EPYC, Intel Xeon).", "def2-TZVPD single points in PySCF, in three functionals in SMD water (53 atoms): 1,030 s on 16 vCPUs (AMD EPYC).", "def2-TZVPD single points in PySCF, in three functionals in SMD water, 3 runs (43 atoms): 897 to 1,159 s each on 8 vCPUs (AMD EPYC).", "a search by a learned potential (OrbMol-v2, with a cheap continuum), with single points and forces by B3LYP-D4 in C-PCM water in PySCF (24 atoms): 378 s on 16 vCPUs (AMD EPYC).", "def2-TZVPD single points in PySCF, in three functionals in SMD water (57 atoms): 1,162 s on 32 vCPUs (Intel Xeon)."]}